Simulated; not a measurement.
{"formula": "Ca3ScHf2P6", "space_group": "C2/m", "property": "orbital make-up of the electronic states", "method": {"name": "r²SCAN, with Löwdin's projections of the states", "program": "our DFT code", "known_error": "In our tests on 61 crystals, our DFT code and VASP agreed within 0.05 eV on a centre and 1 point on a share nine times in ten, but another choice of orbitals often changes a share by 10 to 60% of itself, and typically moves a centre by 0.1 eV, or by 0.3 for an early metal's d and 0.7 for a metal's p."}, "notes": ["Our DFT code projects the states on free atoms' orbitals, made orthogonal by Löwdin's method, and our own script averages over energy, so counts and shares are approximate.", "A shell's centre is the mean energy of the middle 80% of its filled states, over all its element's atoms, and its marks are the means around their 10% and 90% points. Its count includes its share of the bonds, so a formally empty shell has one too.", "Energies are from the Fermi level, and states are counted down to −17 eV. A shell may have gaps between its marks, so its centre is a mean and needn't be a level. Weight in a distant band can pull a mark far out, and the centre too.", "Densities of states are of both spins, and are converged to about 5%, except beside narrow peaks and in dips. Those at the Fermi level are averaged over about 0.1 eV, so beside a steep edge they take in its tail.", "The rest of the states lies in shells that aren't named, such as most elements' outer s, or in no orbital, as between the atoms. Most metals' empty p shells aren't projected on, so their neighbours' counts and shares take in part of that weight.", "The empty d shell of Ca is projected on for the shares, and not for the counts.", "The d shells of Ca and Sc are wide enough to take in part of the neighbours' states, so their weight in the filled states and at the Fermi level can be too high.", "These states are calculated without spin–orbit coupling, which would split Hf 5d."], "values": {"filled_shells": {"Sc 3d": {"electrons_per_atom": 1.7, "centre_eV": null, "lower_mark_eV": null, "upper_mark_eV": -0.7}, "Hf 5d": {"electrons_per_atom": 2.8, "centre_eV": null, "lower_mark_eV": null, "upper_mark_eV": -1.2}, "P 3p": {"electrons_per_atom": 4.3, "centre_eV": -1.93, "lower_mark_eV": -3.5, "upper_mark_eV": -0.6}}, "states_at_the_fermi_level_per_eV_per_atom": 0.21, "mean_states_per_eV_per_atom_in_ranges_from_the_fermi_level": {"−1.5 to 0 eV": 0.68, "−0.3 to 0 eV": 0.29, "0 to 0.3 eV": 0.17, "0 to 1.5 eV": 0.12}, "shares_at_the_fermi_level_percent": {"P 3p": 74, "Ca 3d": 11, "Hf 5d": 8, "Sc 3d": 4, "the rest": 3}, "states_at_the_fermi_level_per_eV_per_atom_of_its_element": {"Ca 3d": 0.095, "Sc 3d": 0.1, "Hf 5d": 0.1, "P 3p": 0.32}}, "structure": {"cell": {"a": 6.66, "b": 11.538, "c": 6.963, "beta": 108.61}, "sites": [["Ca", "2a", 0, 0, 0], ["Ca", "4g", 0, 0.3345, 0], ["Sc", "2d", 0, 0.5, 0.5], ["Hf", "4h", 0, 0.1669, 0.5], ["P", "4i", 0.236, 0, 0.7213], ["P", "8j", 0.2428, 0.3312, 0.7215]], "relaxed_in": "r²SCAN", "starting_structure": "a calculated one from the Alexandria database"}, "ground_state": {"method": "r²SCAN", "program": "our DFT code", "energy_above_hull_meV_per_atom": 34, "magnetic_order": "none"}, "notes_on_the_results": {"notes": ["Part of Sc 3d lies far down, among the s bands, which pull its lower mark down to −7.2 eV, and can pull its centre too, which comes out at −2.02 eV, so neither is given as a value.", "Part of Hf 5d lies far down, among the s bands, which pull its lower mark down to −8.8 eV, and can pull its centre too, which comes out at −2.91 eV, so neither is given as a value.", "Within 1.5 eV of the Fermi level the density of states, per eV and atom and averaged over about 0.1 eV, is highest (1.18) at the lower end of that range. Within 1.5 eV of the Fermi level it is lowest (0.063) at +0.60 eV."]}, "run_times": {"this_property": ["Our DFT code, r²SCAN single point with density of states, 2 runs (12 atoms, 294 k-points, 1,440-point k-mesh for the density of states): 46 to 47 s each on 16 vCPUs (AMD EPYC).", "Of these, the runs added for the analysis of the shells (methods run: r²SCAN) used 13 vCPU-minutes.", "Of these, the runs added for the analysis of the Fermi level (methods run: r²SCAN) used 12 vCPU-minutes.", "A calculation may also rest on runs that weren't added for it."]}}